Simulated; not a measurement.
{"formula": "Sr3Ag7Al2", "space_group": "R-3m", "property": "orbital make-up of the electronic states", "method": {"name": "r²SCAN, with Löwdin's projections of the states", "program": "our DFT code", "known_error": "In our tests on 61 crystals, our DFT code and VASP agreed within 0.05 eV on a centre and 1 point on a share nine times in ten, but another choice of orbitals often changes a share by 10 to 60% of itself, and typically moves a centre by 0.1 eV, or by 0.3 for an early metal's d and 0.7 for a metal's p."}, "notes": ["Our DFT code projects the states on free atoms' orbitals, made orthogonal by Löwdin's method, and our own script averages over energy, so counts and shares are approximate.", "A shell's centre is the mean energy of the middle 80% of its filled states, over all its element's atoms, and its marks are the means around their 10% and 90% points. Its count includes its share of the bonds, so a formally empty shell has one too.", "Energies are from the Fermi level, and states are counted down to −12 eV, or −17 for Al 3p. A shell may have gaps between its marks, so its centre is a mean and needn't be a level. Weight in a distant band can pull a mark far out, and the centre too.", "Densities of states are of both spins, and are converged to about 5%, except beside narrow peaks and in dips. Those at the Fermi level are averaged over about 0.1 eV, so beside a steep edge they take in its tail.", "The rest of the states lies in shells that aren't named, such as most elements' outer s, or in no orbital, as between the atoms. Most metals' empty p shells aren't projected on, so their neighbours' counts and shares take in part of that weight.", "The empty d shell of Sr is projected on for the shares, and not for the counts.", "The d shell of Sr is wide enough to take in part of the neighbours' states, so its weight at the Fermi level can be too high."], "values": {"filled_shells": {"Ag 4d": {"electrons_per_atom": 9.8, "centre_eV": -5.16, "lower_mark_eV": -6.1, "upper_mark_eV": -4.3}, "Al 3p": {"electrons_per_atom": 2.6, "centre_eV": -3.0, "lower_mark_eV": -6.3, "upper_mark_eV": -0.5}}, "states_at_the_fermi_level_per_eV_per_atom": 0.47, "mean_states_per_eV_per_atom_in_ranges_from_the_fermi_level": {"−1.5 to 0 eV": 0.36, "−0.3 to 0 eV": 0.49, "0 to 0.3 eV": 0.46, "0 to 1.5 eV": 0.45}, "shares_at_the_fermi_level_percent": {"Sr 4d": 42, "Al 3p": 18, "Ag 4d": 6, "the rest": 34}, "states_at_the_fermi_level_per_eV_per_atom_of_its_element": {"Sr 4d": 0.8, "Ag 4d": 0.048, "Al 3p": 0.5}}, "structure": {"cell": {"a": 5.865, "c": 26.922}, "sites": [["Sr", "3a", 0, 0, 0], ["Sr", "6c", 0, 0, 0.1426], ["Ag", "3b", 0, 0, 0.5], ["Ag", "18h", 0.1657, 0.8343, 0.4112], ["Al", "6c", 0, 0, 0.3316]], "relaxed_in": "r²SCAN", "starting_structure": "a calculated one from the Alexandria database"}, "ground_state": {"method": "r²SCAN", "program": "our DFT code", "energy_above_hull_meV_per_atom": 74, "magnetic_order": "none"}, "notes_on_the_results": {"notes": ["Within 1.5 eV of the Fermi level the density of states, per eV and atom and averaged over about 0.1 eV, is highest (0.58) at +0.45 eV. Within 1.5 eV of the Fermi level it is lowest (0.22) at −1.30 eV."]}, "run_times": {"this_property": ["Our DFT code, r²SCAN single point with density of states, 2 runs (12 atoms, 7×7×7 k-mesh, 13×13×13 k-mesh for the density of states): 37 to 77 s each on 16 vCPUs.", "Of these, the runs added for the analysis of the shells (methods run: r²SCAN) used 21 vCPU-minutes.", "Of these, the runs added for the analysis of the Fermi level (methods run: r²SCAN) used 9.9 vCPU-minutes.", "A calculation may also rest on runs that weren't added for it."]}}